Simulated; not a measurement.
{"material": "Pm-3m LuPd(110) on Pnma FeB(001)", "family": "joints between two conductors", "design": {"substrate": "FeB", "film": "LuPd", "fit": 1}, "method": "One abrupt interface between two stoichiometric slabs in vacuum, at 0 K, with the film strained to the substrate. Indices are on the axes of each space group's standard setting. Each crystal was relaxed beforehand in r²SCAN+rVV10 in VASP. The learned potential PET-MAD ranked its faces and endings, and with D3 chose the arrangement, and but for magnetic metals and some other magnets set the film's thinning and inner displacements and each slab's far face, which DFT holds as they are. r²SCAN+rVV10 in our DFT code (PAW, 480 eV, dipole correction) relaxed up to 6 Å on each side of the interface, and the same atoms of each slab alone, for up to three pairs of endings. The values are those of the pair whose joined cell has the lowest energy in that DFT, once their unlike far faces are allowed for. The joined cells have the same atoms, and what one far face costs more than another is taken from single points of the same method, on slabs as wide as one repeat of the ending, which have those far faces, as the potential relaxed them, under the same top.", "check_against_measurements": {"summary": "The works were compared with published values for 30 pairs. The 6 pairs of solid elements, whose values rest on estimated surface energies, were 0.27 J/m² off (root mean square), but the 24 of a metal on a carbide, nitride or boride, mostly measured as liquid drops and then raised by 28% (the median by which the solid metals' calculated surface energies exceed their liquids' measured surface tensions), were 1.3 J/m² too high on average, and their differences hardly beat predicting none (1.15 against 1.26 J/m²). The work functions of 41 faces, nearly all of elements, were 0.31 eV off, and 0.11 eV too low on average. Works between other compounds, and the distance, are unchecked. About a fifth of the library was added after this comparison: most of its magnets, ordered alloys and semimetals, every crystal of over 24 atoms, and those with Pr, Nd or a noble gas.", "properties": {"work of separation": {"bar": "missed, with an error in a change of 1.18 J/m², against a bar of 0.45 and 1.44 for predicting no change", "least_change_taken_as_resolved": "1.45 J/m²"}, "contact potential": {"bar": "missed, with an error in a change of 0.41 eV, against a bar of 0.30 and 0.82 for predicting no change", "least_change_taken_as_resolved": "0.45 eV"}}}, "known_limit": "Where our DFT code holds a lanthanide's 4f shell in the core, it uses pslibrary's PAW files with an added f projector. That projector was set by agreement with VASP, so a repeat in VASP isn't wholly independent.", "warnings": ["r²SCAN often makes a magnetic metal's moments too large, as it may FeB's.", "The 4f electrons of Lu are held in the core, as for a trivalent atom, by pslibrary's PAW files with an added f projector that was set by agreement with VASP.", "Nothing tests how far the two crystals would react in time, or whether this interface could be grown. Other faces, endings or oxygen contents can give very different values."], "caution": "Some of these results are doubtful; see the notes after them.", "substrate": {"formula": "FeB", "space_group": "Pnma", "lattice_lengths_A": [5.477, 2.916, 4.067], "face": "(001)", "cells_in_the_ending": 1, "outer_planes_before_relaxing": "FeB, FeB at 1.0 Å, FeB at 2.0 Å, FeB at 3.0 Å", "on_the_relaxed_bare_face": "each element's outermost atom lies at a depth of 0.0 Å for B and 0.0 Å for Fe", "bare_work_function_eV": 4.68}, "film": {"formula": "LuPd", "space_group": "Pm-3m", "lattice_lengths_A": [3.395, 3.395, 3.395], "face": "(110)", "cells_in_the_ending": 1, "outer_planes_before_relaxing": "LuPd, LuPd at 2.4 Å", "on_the_relaxed_bare_face": "each element's outermost atom lies at a depth of 0.0 Å for Lu and 0.2 Å for Pd", "note": "The lattice lengths are the unstrained crystal's, and the bare levels the strained film's.", "bare_work_function_eV": 3.55}, "fit": "5 cells of LuPd(110) on 5 of FeB(001), with [1-1-2] along [120], in 79.8 Å² and 170 atoms; the film is strained by +1.8% and −3.8% in the plane and +1.3% along its normal", "values": {"work_of_separation_J_per_m2": 3.08, "shortest_distance_across_A": 2.32, "contact_potential_eV": -1.13}, "standard_errors": {}, "definitions": {"work_of_separation_J_per_m2": "The energy to part the interface into two relaxed slabs, with the film still strained.", "shortest_distance_across_A": "The shortest distance between an atom of the substrate and one of the film.", "contact_potential_eV": "The film's work function less the substrate's, on the bare faces that join."}, "search": ["the learned potential PET-MAD, with D3's dispersion, relaxed 32 placings of 2 pairs of endings, and has a work of separation of 3.87 J/m² for this one", "FeB ends, before relaxing and in one cell of its face, in FeB, FeB at 1.0 Å, FeB at 2.0 Å, FeB at 3.0 Å", "LuPd ends, before relaxing and in one cell of its face, in LuPd, LuPd at 2.4 Å", "the potential has no spin, and was given Cr in place of Fe", "in the search, magnetic FeB kept its bulk's structure throughout"], "other_endings": ["in the same DFT with FeB ending in FeB, FeB at 1.1 Å, FeB at 2.0 Å, which ranks 0.23 J/m² behind: contact potential −1.17 eV and work of separation 3.10 J/m², with a bare work function of 4.73 eV for FeB and Pd–B nearest across (its joined cell's furthest atom, of Pd, moved 0.93 Å)"], "bonding": "shortest distance across 2.32 Å (Pd–B, the film's atom first); contacts within 1.17 times their covalent radii and 0.7 Å of both atoms' shortest: Pd–B 10.0 per nm² at 2.32–2.55 Å, Lu–B 13.8 per nm² at 2.50–2.78 Å, Pd–Fe 15.0 per nm² at 2.59–3.07 Å, Lu–Fe 16.3 per nm² at 2.68–3.24 Å", "magnetism": ["bulk FeB is ferromagnetic, with 2.2 µB on Fe and 2.0 µB for each formula unit, which came lowest from 10 collinear starts in VASP's r²SCAN before it was relaxed, by 5 meV for each magnetic atom; longer and non-collinear orders weren't tried, and the real crystal's may differ", "in our DFT code's spheres, which differ from VASP's, its magnetic atoms nearest the interface have 2.1 to 2.4 µB on Fe, against 2.1 to 2.6 µB on Fe at the bare face; inside the slab they have 2.1 µB on Fe", "with spins started as in the bulk, the joined cell has 126.4 µB, and its parts 129.2"], "moments_of_the_structures_atoms_bohr_magnetons": [2.7, -0.11, -0.07, 2.24, 2.06, -0.05, -0.05, 2.14, 2.11, -0.05, -0.05, 2.1, 2.09, -0.05, -0.05, 2.1, 2.12, -0.05, -0.06, 2.24, 2.11, -0.05, -0.04, 2.28, 2.7, -0.11, -0.07, 2.24, 2.07, -0.05, -0.05, 2.15, 2.1, -0.05, -0.05, 2.1, 2.07, -0.05, -0.05, 2.09, 2.06, -0.05, -0.06, 2.15, 2.12, -0.05, -0.04, 2.2, 2.7, -0.11, -0.07, 2.24, 2.06, -0.05, -0.05, 2.14, 2.1, -0.05, -0.05, 2.09, 2.09, -0.05, -0.05, 2.08, 2.19, -0.05, -0.06, 2.25, 2.25, -0.05, -0.04, 2.38, 2.7, -0.11, -0.07, 2.24, 2.06, -0.05, -0.05, 2.15, 2.1, -0.05, -0.05, 2.1, 2.09, -0.05, -0.05, 2.09, 2.07, -0.05, -0.06, 2.24, 2.18, -0.05, -0.04, 2.2, 2.7, -0.11, -0.07, 2.24, 2.07, -0.05, -0.05, 2.15, 2.1, -0.05, -0.05, 2.09, 2.09, -0.05, -0.05, 2.1, 2.1, -0.05, -0.06, 2.12, 2.16, -0.05, -0.04, 2.21, 0.0, 0.0, 0.0, 0.0, -0.0, -0.0, -0.01, -0.01, -0.07, -0.01, 0.0, 0.0, -0.0, -0.0, 0.0, -0.0, -0.0, 0.0, -0.07, 0.01, 0.0, -0.0, 0.0, 0.0, 0.0, -0.0, 0.01, 0.0, -0.01, 0.04, 0.0, 0.0, -0.0, 0.0, 0.0, -0.0, -0.01, -0.01, -0.01, 0.04, 0.0, -0.0, 0.0, -0.0, 0.0, 0.0, -0.01, -0.0, -0.01, 0.04], "structure": {"cell_A": [[-5.831, 5.477, 0.0], [-8.747, -5.477, 0.0], [0.0, 0.0, 36.0]], "symbols": "Fe B B Fe Fe B B Fe Fe B B Fe Fe B B Fe Fe B B Fe Fe B B Fe Fe B B Fe Fe B B Fe Fe B B Fe Fe B B Fe Fe B B Fe Fe B B Fe Fe B B Fe Fe B B Fe Fe B B Fe Fe B B Fe Fe B B Fe Fe B B Fe Fe B B Fe Fe B B Fe Fe B B Fe Fe B B Fe Fe B B Fe Fe B B Fe Fe B B Fe Fe B B Fe Fe B B Fe Fe B B Fe Fe B B Fe Fe B B Fe Lu Pd Lu Pd Lu Pd Lu Pd Lu Pd Lu Pd Lu Pd Lu Pd Lu Pd Lu Pd Lu Pd Lu Pd Lu Pd Lu Pd Lu Pd Lu Pd Lu Pd Lu Pd Lu Pd Lu Pd Lu Pd Lu Pd Lu Pd Lu Pd Lu Pd", "substrate_atoms": 120, "positions_from_the_learned_potential_A": [[-3.64, -1.76, 6.53], [-5.1, -0.2, 6.54], [-9.48, 0.2, 7.48], [-10.93, 1.76, 7.49], [-5.1, -0.98, 8.56], [-9.48, 2.93, 8.58], [-5.1, -2.93, 9.51], [-9.48, 0.98, 9.53], [-3.64, -1.76, 10.59], [-5.1, -0.2, 10.61], [-9.48, 0.2, 11.54], [-10.93, 1.76, 11.56], [-5.1, -0.98, 12.63], [-9.48, 2.93, 12.64], [-5.1, -2.93, 13.58], [-9.48, 0.98, 13.59], [-3.64, -1.76, 14.66], [-5.1, -0.2, 14.68], [-9.48, 0.2, 15.61], [-10.93, 1.76, 15.63], [-5.1, -0.98, 16.69], [-9.48, 2.93, 16.71], [-5.1, -2.93, 17.64], [-9.48, 0.98, 17.66], [-6.56, 3.72, 6.53], [-2.19, -0.2, 6.54], [-6.56, 0.2, 7.48], [-8.02, 1.76, 7.49], [-2.19, -0.98, 8.56], [-6.56, 2.93, 8.58], [-8.02, 2.54, 9.51], [-6.56, 0.98, 9.53], [-6.56, 3.72, 10.59], [-2.19, -0.2, 10.61], [-6.56, 0.2, 11.54], [-8.02, 1.76, 11.56], [-2.19, -0.98, 12.63], [-6.56, 2.93, 12.64], [-8.02, 2.54, 13.58], [-6.56, 0.98, 13.59], [-6.56, 3.72, 14.66], [-2.19, -0.2, 14.68], [-6.56, 0.2, 15.61], [-8.02, 1.76, 15.63], [-2.19, -0.98, 16.69], [-6.56, 2.93, 16.71], [-8.02, 2.54, 17.64], [-6.56, 0.98, 17.66], [-12.39, -1.76, 6.53], [-13.85, -0.2, 6.54], [-3.64, 0.2, 7.48], [-5.1, 1.76, 7.49], [-5.1, 4.5, 8.56], [-3.64, 2.93, 8.58], [-5.1, 2.54, 9.51], [-3.64, 0.98, 9.53], [-12.39, -1.76, 10.59], [-13.85, -0.2, 10.61], [-3.64, 0.2, 11.54], [-5.1, 1.76, 11.56], [-5.1, 4.5, 12.63], [-3.64, 2.93, 12.64], [-5.1, 2.54, 13.58], [-3.64, 0.98, 13.59], [-12.39, -1.76, 14.66], [-13.85, -0.2, 14.68], [-3.64, 0.2, 15.61], [-5.1, 1.76, 15.63], [-5.1, 4.5, 16.69], [-3.64, 2.93, 16.71], [-5.1, 2.54, 17.64], [-3.64, 0.98, 17.66], [-9.48, -1.76, 6.53], [-10.93, -0.2, 6.54], [-0.73, 0.2, 7.48], [-2.19, 1.76, 7.49], [-10.93, -0.98, 8.56], [-9.48, -2.54, 8.58], [-10.93, -2.93, 9.51], [-9.48, -4.5, 9.53], [-9.48, -1.76, 10.59], [-10.93, -0.2, 10.61], [-0.73, 0.2, 11.54], [-2.19, 1.76, 11.56], [-10.93, -0.98, 12.63], [-9.48, -2.54, 12.64], [-10.93, -2.93, 13.58], [-9.48, -4.5, 13.59], [-9.48, -1.76, 14.66], [-10.93, -0.2, 14.68], [-0.73, 0.2, 15.61], [-2.19, 1.76, 15.63], [-10.93, -0.98, 16.69], [-9.48, -2.54, 16.71], [-10.93, -2.93, 17.64], [-9.48, -4.5, 17.66], [-6.56, -1.76, 6.53], [-8.02, -0.2, 6.54], [-12.39, 0.2, 7.48], [-8.02, -3.72, 7.49], [-8.02, -0.98, 8.56], [-6.56, -2.54, 8.58], [-8.02, -2.93, 9.51], [-12.39, 0.98, 9.53], [-6.56, -1.76, 10.59], [-8.02, -0.2, 10.61], [-12.39, 0.2, 11.54], [-8.02, -3.72, 11.56], [-8.02, -0.98, 12.63], [-6.56, -2.54, 12.64], [-8.02, -2.93, 13.58], [-12.39, 0.98, 13.59], [-6.56, -1.76, 14.66], [-8.02, -0.2, 14.68], [-12.39, 0.2, 15.61], [-8.02, -3.72, 15.63], [-8.02, -0.98, 16.69], [-6.56, -2.54, 16.71], [-8.02, -2.93, 17.64], [-12.39, 0.98, 17.66], [-8.37, 0.91, 29.47], [-10.42, -1.28, 29.21], [-10.7, 0.36, 26.96], [-8.07, -0.74, 27.11], [-8.36, 0.91, 24.58], [-10.4, -1.28, 24.58], [-10.71, 0.24, 22.15], [-8.12, -1.0, 22.0], [-8.15, 1.04, 20.01], [-9.51, -1.78, 19.12], [-13.04, -0.19, 29.47], [-6.33, 3.1, 29.21], [-6.62, 4.74, 26.96], [-3.99, 3.65, 27.11], [-13.02, -0.19, 24.58], [-6.31, 3.1, 24.58], [-6.82, 4.65, 21.94], [-4.09, 3.78, 22.31], [-8.03, -4.49, 19.93], [-6.49, 3.75, 19.03], [-3.12, -1.28, 29.47], [-11.0, 2.0, 29.21], [-5.45, -1.83, 26.96], [-8.66, 2.55, 27.11], [-3.11, -1.28, 24.58], [-10.98, 2.0, 24.58], [-5.44, -1.8, 22.17], [-8.76, 2.52, 22.27], [-3.48, -1.51, 19.31], [-10.97, 1.64, 19.87], [-7.79, -2.38, 29.47], [-1.09, 0.91, 29.21], [-10.11, -2.93, 26.96], [-7.49, -4.02, 27.11], [-7.77, -2.38, 24.58], [-1.07, 0.91, 24.58], [-10.19, -2.98, 22.04], [-7.41, -3.97, 22.44], [-6.67, -1.59, 19.19], [-2.12, 0.97, 19.85], [-3.71, 2.01, 29.47], [-5.75, -0.19, 29.21], [-6.03, 1.45, 26.96], [-3.41, 0.36, 27.11], [-3.69, 2.0, 24.58], [-5.73, -0.19, 24.58], [-5.95, 1.56, 22.22], [-3.48, 0.35, 22.25], [-12.37, -1.9, 19.43], [-5.13, 0.69, 19.83]], "relaxed_positions_A": [[-3.64, -1.76, 6.53], [-5.1, -0.2, 6.54], [-9.48, 0.2, 7.48], [-10.93, 1.76, 7.49], [-5.1, -0.98, 8.56], [-9.48, 2.93, 8.58], [-5.1, -2.93, 9.51], [-9.48, 0.98, 9.53], [-3.64, -1.76, 10.59], [-5.1, -0.2, 10.61], [-9.48, 0.2, 11.54], [-10.93, 1.76, 11.56], [-5.1, -0.98, 12.63], [-9.48, 2.93, 12.64], [-5.1, -2.93, 13.57], [-9.48, 0.98, 13.61], [-3.64, -1.79, 14.67], [-5.1, -0.21, 14.68], [-9.48, 0.18, 15.61], [-10.93, 1.78, 15.62], [-5.09, -0.97, 16.71], [-9.46, 2.95, 16.83], [-5.1, -2.92, 17.66], [-9.53, 0.96, 17.59], [-6.56, 3.72, 6.53], [-2.19, -0.2, 6.54], [-6.56, 0.2, 7.48], [-8.02, 1.76, 7.49], [-2.19, -0.98, 8.56], [-6.56, 2.93, 8.58], [-8.02, 2.54, 9.51], [-6.56, 0.98, 9.53], [-6.56, 3.72, 10.59], [-2.19, -0.2, 10.61], [-6.56, 0.2, 11.54], [-8.02, 1.76, 11.56], [-2.19, -0.98, 12.63], [-6.56, 2.93, 12.64], [-8.02, 2.54, 13.57], [-6.56, 0.98, 13.61], [-6.55, 3.7, 14.67], [-2.18, -0.21, 14.67], [-6.56, 0.17, 15.61], [-8.01, 1.76, 15.64], [-2.19, -0.99, 16.67], [-6.55, 2.95, 16.76], [-8.0, 2.52, 17.66], [-6.55, 0.98, 17.58], [-12.39, -1.76, 6.53], [-13.85, -0.2, 6.54], [-3.64, 0.2, 7.48], [-5.1, 1.76, 7.49], [-5.1, 4.5, 8.56], [-3.64, 2.93, 8.58], [-5.1, 2.54, 9.51], [-3.64, 0.98, 9.53], [-12.39, -1.76, 10.59], [-13.85, -0.2, 10.61], [-3.64, 0.2, 11.54], [-5.1, 1.76, 11.56], [-5.1, 4.5, 12.63], [-3.64, 2.93, 12.64], [-5.1, 2.54, 13.57], [-3.65, 0.98, 13.61], [-12.39, -1.79, 14.69], [-13.84, -0.21, 14.69], [-3.64, 0.17, 15.6], [-5.1, 1.76, 15.62], [-5.08, 4.52, 16.74], [-3.64, 2.96, 16.9], [-5.12, 2.5, 17.67], [-3.66, 0.95, 17.55], [-9.48, -1.76, 6.53], [-10.93, -0.2, 6.54], [-0.73, 0.2, 7.48], [-2.19, 1.76, 7.49], [-10.93, -0.98, 8.56], [-9.48, -2.54, 8.58], [-10.93, -2.93, 9.51], [-9.48, -4.5, 9.53], [-9.48, -1.76, 10.59], [-10.93, -0.2, 10.61], [-0.73, 0.2, 11.54], [-2.19, 1.76, 11.56], [-10.93, -0.98, 12.63], [-9.48, -2.54, 12.64], [-10.93, -2.93, 13.57], [-9.48, -4.5, 13.6], [-9.48, -1.76, 14.67], [-10.94, -0.21, 14.69], [-0.73, 0.17, 15.59], [-2.2, 1.77, 15.62], [-10.95, -0.99, 16.71], [-9.49, -2.53, 16.77], [-10.91, -2.99, 17.67], [-9.52, -4.54, 17.55], [-6.56, -1.76, 6.53], [-8.02, -0.2, 6.54], [-12.39, 0.2, 7.48], [-8.02, -3.72, 7.49], [-8.02, -0.98, 8.56], [-6.56, -2.54, 8.58], [-8.02, -2.93, 9.51], [-12.39, 0.98, 9.53], [-6.56, -1.76, 10.59], [-8.02, -0.2, 10.61], [-12.39, 0.2, 11.54], [-8.02, -3.72, 11.56], [-8.02, -0.98, 12.63], [-6.56, -2.54, 12.64], [-8.02, -2.93, 13.58], [-12.39, 0.98, 13.61], [-6.57, -1.78, 14.67], [-8.02, -0.2, 14.69], [-12.39, 0.18, 15.62], [-8.03, -3.73, 15.63], [-8.03, -0.97, 16.7], [-6.57, -2.52, 16.79], [-8.04, -2.98, 17.63], [-12.35, 0.99, 17.59], [-8.35, 0.93, 29.41], [-10.4, -1.27, 29.14], [-10.68, 0.37, 26.89], [-8.05, -0.72, 27.04], [-8.34, 0.92, 24.51], [-10.38, -1.27, 24.51], [-10.7, 0.27, 22.08], [-8.12, -0.98, 21.91], [-8.2, 1.04, 19.91], [-9.5, -1.7, 19.11], [-13.02, -0.17, 29.41], [-6.32, 3.12, 29.14], [-6.6, 4.76, 26.89], [-3.97, 3.66, 27.04], [-13.0, -0.17, 24.51], [-6.3, 3.11, 24.51], [-6.81, 4.66, 21.9], [-4.08, 3.77, 22.28], [-8.05, -4.51, 19.81], [-6.47, 3.81, 19.02], [-3.1, -1.27, 29.41], [-10.98, 2.02, 29.14], [-5.43, -1.82, 26.89], [-8.64, 2.57, 27.04], [-3.09, -1.27, 24.51], [-10.96, 2.02, 24.51], [-5.43, -1.81, 22.14], [-8.74, 2.51, 22.2], [-3.45, -1.4, 19.31], [-10.98, 1.67, 19.81], [-7.77, -2.36, 29.41], [-1.07, 0.92, 29.14], [-10.1, -2.91, 26.89], [-7.47, -4.01, 27.04], [-7.75, -2.36, 24.51], [-1.05, 0.92, 24.51], [-10.15, -2.95, 21.99], [-7.42, -3.98, 22.36], [-6.7, -1.56, 19.19], [-2.12, 1.07, 19.78], [-3.69, 2.02, 29.41], [-5.73, -0.17, 29.14], [-6.01, 1.47, 26.89], [-3.39, 0.37, 27.04], [-3.67, 2.02, 24.51], [-5.71, -0.17, 24.51], [-5.96, 1.53, 22.16], [-3.47, 0.39, 22.16], [-12.36, -1.91, 19.46], [-5.15, 0.76, 19.75]], "largest_force_eV_per_A": 0.061}, "notes_on_the_results": {"warnings": ["The joined cell has rearranged, moving an atom of Lu in LuPd by 1.6 Å, and another search could end elsewhere.", "The comparison with measurements ranked the pairs of endings by their works of separation less the learned potential's costs of cutting their faces, and wasn't repeated with this ranking."]}, "run_times": ["structure search with the learned potential PET-MAD and D3 (170 atoms): 309 s on 16 vCPUs (AMD EPYC).", "r²SCAN+rVV10 relaxation of a slab in our DFT code, 6 runs (50 to 170 atoms): 192 to 6,541 s each on 16 vCPUs (Intel Xeon).", "r²SCAN+rVV10 single point of a slab in our DFT code, 2 runs (170 atoms): 1,471 to 2,670 s each on 60 vCPUs (AMD EPYC, Intel Xeon).", "r²SCAN+rVV10 relaxation of a slab in our DFT code, 2 runs (120 atoms): 417 to 477 s each on 16 vCPUs (Intel Xeon).", "r²SCAN+rVV10 single point of a slab in our DFT code, 2 runs (120 atoms): 503 to 516 s each on 16 vCPUs (Intel Xeon).", "r²SCAN+rVV10 single point of a slab in our DFT code (50 atoms): 360 s on 16 vCPUs (Intel Xeon).", "r²SCAN+rVV10 single points of two or three slabs that differ in their far faces, for the ranking, in our DFT code (24 to 32 atoms): 91 s on 16 vCPUs (Intel Xeon)."]}